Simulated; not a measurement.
{"step": "Al(CH3CH(CH2)CH3)(Me-amd)* → Al(CH3CH(CH2)CH3)* + Me-amd*", "abbreviations": {"CH3CH(CH2)CH3": "isobutyl, C4H9", "Me-amd": "N,N'-dimethylacetamidinate, C4H9N2"}, "face": "RuAl(100)", "about": "Part of a network of reactions for the thermal atomic layer deposition of RuAl on itself. The slab was cut from the crystal at rev-vdW-DF2's lattice (a = 2.993 Å), and is 8.8 Å thick, with its lowest 57% of atoms held and Al outermost. In rev-vdW-DF2 it had the lowest surface energy of 8 endings of 5 low-index faces that aren't polar, each in its smallest cell, at chemical potentials midway between those of the film's equilibria with its two neighbouring solids. In rev-vdW-DF2's tests of this slab with Cl, CO and an adatom, a finer k-mesh than the energies' moved an energy of adsorption by up to 0.02 eV (0.9%), a wider cell (where the site was the same) by 0.02 eV (0.9%), and more held layers by 0.02 eV (1.2%), where the percentages are of those energies' mean size.", "method": "Plane-wave PAW DFT in our DFT code. rev-vdW-DF2 made the structures and vibrations, from starts that learned potentials proposed, and r²SCAN+rVV10, optB88-vdW and RPBE are single points on those structures. optB88-vdW is close kin to rev-vdW-DF2, so their agreement shows little, and RPBE has no dispersion, so it binds large fragments too weakly. A star marks what is adsorbed. Each fragment is alone in its cell on a clean face, where a film that grows is crowded and rough. Energies are electronic, with no zero-point energy unless they say so. The slab is Al72Ru54, with its lowest 72 atoms held, in a cell of 1.61 nm² by 30 Å, with a dipole correction. Its k-mesh is 2×2 shifted for structures and 3×3 for energies, which are extrapolated from a Gaussian smearing of 0.2 eV. Each energy had a search for lower electronic states. rev-vdW-DF2's also tested for a magnet, and the other methods have spin only where it found one. Wavenumbers are with the slab held still, so by the reduced mass the stretch of a bond to one of its atoms is too low, by up to about half where that atom is much the lighter. Reactants and products are each at their lowest found, and apart, from runs that aren't among those timed here. Atoms count as bonded within 1.22 times the sum of their covalent radii plus 0.1 Å, and hollows of different stacking aren't told apart.", "search": "The learned potential PET-MAD began 32 scans, and refined the lowest, which it also tried at 24 other places. Another learned potential climbed from 32 copies of the lowest tops. A second search began from a low pose of Al(CH3CH(CH2)CH3)(Me-amd)* that DFT had relaxed. DFT tried 2 of the lowest paths, and a lower one may exist. Moves between sites and conformers are taken to be faster than the step. One calculator jumped between all these structures, which is the likely cause of any warning on its trajectory's energy.", "known_errors": ["Against 15 barriers of small molecules on Ru, Rh, Ir and NiAl, derived from measurements (three are those of functionals that match molecular beams, one of them RPBE), the mean absolute error was 0.41 eV (46% of the mean size) in rev-vdW-DF2, 0.50 (55%) in r²SCAN+rVV10, 0.35 (39%) in optB88-vdW and 0.16 (18%) in RPBE. On average rev-vdW-DF2 put the 7 from the gas 0.56 eV (77%) too low, the 5 splittings on the surface 0.29 eV (31%) too low and the 3 recombinations 0.28 eV (22%) too high. In rev-vdW-DF2, 29 differences between them of over 0.2 eV (0.87 on average) were 58% off, and 86% had the right sign. So rev-vdW-DF2 missed our pass mark (0.2 eV and 25%, with differences under 50% off and 85% right in sign). RPBE met it. Trends between faces are barely tested. No measured case had a halogen, a precursor or a large ligand, or was on Mo or a silicide.", "In all 26 whole reactions that were checked against tabulated enthalpies (of metal halides, carbonyls and RuO₄), all four methods put the way from the gaseous precursor to the film too far uphill, by a mean 1.6 to 1.9 eV a molecule (47% to 57% of the mean size). Their spread doesn't show this error, and how it's shared among the steps is unknown.", "A random 162 steps were searched again on PET-MAD alone, about three times as hard and from another seed. In rev-vdW-DF2 its top was over 0.1 eV lower (about 14% of a typical barrier) in 24, and that much higher in 11. Only 10 of the lower ones were converged saddles that lead to the products, and those were at most 0.5 eV lower.", "As a test of the program alone, VASP made r²SCAN+rVV10 single points on the same structures for 1099 steps of smaller fragments without spin. Its barriers differed from our DFT code's by a mean 0.004 eV (0.6% of their mean size), and by at most 0.03."], "outcome": "The top is a saddle that was converged on DFT's forces, with a negative curvature along its mode. DFT relaxations from its two sides gave the structures before and after it. Those could stop at 0.05 eV/Å, so either may be a shelf and no true minimum.", "top_above_the_reactants_eV": {"rev-vdW-DF2": 0.7, "r²SCAN+rVV10": 0.73, "optB88-vdW": 0.76, "RPBE": 0.51, "range": "0.25 eV, 37% of their mean size (0.06 eV without RPBE)"}, "reaction_energy_eV": {"rev-vdW-DF2": 0.47, "r²SCAN+rVV10": 0.42, "optB88-vdW": 0.63, "RPBE": 0.09, "range": "0.54 eV, 134% of their mean size (0.21 eV without RPBE)", "signs": "agree"}, "rates": {"about": "By transition-state theory, at kT/h over the highest in free energy of the top and the two sides, with no tunnelling, diffusion or count of equivalent paths. Where two fragments meet, a constant is per site, and is to be multiplied by both coverages. The adsorbate's atoms vibrate harmonically on a rigid slab, with imaginary modes and those under 50 cm⁻¹ raised to that, which understates the entropy of what is loosely bound.", "°C": [200, 300, 400], "forward": {"rev-vdW-DF2_zero_point_change_to_the_top_eV": 0.01, "rev-vdW-DF2_prefactor_over_the_top_at_300_°C_per_s": "1.2e+14", "log10_rate_constant_per_s": {"rev-vdW-DF2": [6.5, 7.9, 8.9], "r²SCAN+rVV10": [6.2, 7.6, 8.6], "optB88-vdW": [5.9, 7.4, 8.4], "RPBE": [8.5, 9.6, 10.3], "range": [2.6, 2.2, 1.9], "range_without_RPBE": [0.6, 0.5, 0.5]}}, "backward": {"rev-vdW-DF2_zero_point_change_to_the_top_eV": 0.01, "rev-vdW-DF2_prefactor_over_the_top_at_300_°C_per_s": "2.0e+12", "log10_rate_constant_per_s": {"rev-vdW-DF2": [9.8, 10.3, 10.6], "r²SCAN+rVV10": [8.9, 9.5, 9.9], "optB88-vdW": [10.8, 11.1, 11.3], "RPBE": [7.8, 8.6, 9.2], "range": [3.0, 2.5, 2.1], "range_without_RPBE": [1.9, 1.6, 1.4]}}}, "in_rev-vdW-DF2": {"apart": {"Al(CH3CH(CH2)CH3)(Me-amd)*": "Al to 1 Al; N to 1 Al (×2); C to 1 Al", "Al(CH3CH(CH2)CH3)*": "Al to 4 Al and 1 Ru; C to 1 Al", "Me-amd*": "N to 1 Al (×2)"}, "along_the_path": {"before": {"eV_against_the_top_on_the_structures_mesh": -0.2, "parting_Al1–N25_Å": 2.09, "bonded": "Al to 3 Al; N to 1 Al (×2)"}, "top": {"eV_against_the_top_on_the_structures_mesh": 0.0, "parting_Al1–N25_Å": 2.96, "bonded": "Al to 2 Al; N to 1 Al (×2)"}, "after": {"eV_against_the_top_on_the_structures_mesh": -0.44, "parting_Al1–N25_Å": 4.55, "bonded": "Al to 4 Al; N to 1 Al (×2)"}}, "at_the_top": {"bonds_to_the_slab_Å": {"Al1–Al(s)": [2.52, 2.93], "N19–Al(s)": [1.98], "N25–Al(s)": [1.99]}, "own_bonds_Å": {"Al1–C2": 2.02, "C2–C5": 1.54, "C5–C7": 1.53, "C5–C11": 1.53, "C15–N19": 1.46, "N19–C20": 1.34, "C20–C21": 1.51, "C20–N25": 1.35, "N25–C26": 1.47}, "bader_charge_e": -1.31, "bader_charges_e": {"Al1": 0.47, "C2": -0.66, "C5": 0.08, "C7": 0.02, "C11": 0.02, "C15": 0.33, "N19": -1.35, "C20": 0.98, "C21": 0.01, "N25": -1.35, "C26": 0.31}, "work_function_eV": {"clean": 3.39, "with_it": 3.02}, "largest_move_of_a_slab_atom_Å": 0.2, "wavenumbers_cm-1": "51i 15 37 63 70 77 87 106 122 138 140 146 164 205 210 226 239 240 244 272 295 339 360 367 413 436 521 557 588 594 616 797 813 891 929 933 962 987 1001 1021 1026 1077 1086 1102 1130 1132 1135 1146 1177 1296 1299 1339 1344 1358 1360 1372 1382 1405 1412 1420 1428 1431 1433 1439 1442 1444 1445 1462 1495 2838 2888 2888 2890 2895 2920 2943 2945 2950 2951 2954 2976 2978 2981 2984 2993 3020 3054", "structure_Å": "Al1 0.00 0.00 2.35; C2 0.85 0.84 3.97; H3 1.68 0.19 4.29; H4 0.12 0.81 4.80; C5 1.36 2.28 3.78; H6 1.95 2.32 2.84; C7 2.27 2.73 4.92; H8 1.73 2.72 5.88; H9 3.14 2.06 5.02; H10 2.65 3.75 4.76; C11 0.19 3.26 3.63; H12 -0.42 3.28 4.55; H13 -0.48 2.96 2.80; H14 0.53 4.28 3.42; C15 4.24 -0.34 2.91; H16 5.20 -0.89 2.97; H17 4.44 0.62 2.41; H18 3.90 -0.10 3.93; N19 3.23 -1.05 2.13; C20 2.52 -2.00 2.75; C21 2.91 -2.46 4.14; H22 2.69 -3.52 4.27; H23 3.99 -2.31 4.30; H24 2.38 -1.90 4.93; N25 1.45 -2.58 2.15; C26 0.62 -3.47 2.96; H27 1.04 -4.48 3.05; H28 -0.36 -3.56 2.46; H29 0.42 -3.07 3.97; Al(s) 1.13 1.39 0.03; Al(s) -1.00 -0.69 0.15; Al(s) 3.22 -0.72 0.18; Al(s) 1.19 -2.75 0.18"}}, "notes": ["Whatever has over nine atoms other than H is in a wider cell than the rest. Each energy is taken against its own cell's clean slab."], "notes_on_the_results": {"doubts": ["The minimum just after the top lies 0.21 eV below the products apart, so the way back from there is that much higher."]}, "run_times": ["a search for a fragment's poses with the learned potential PET-MAD (155 atoms): 2,460 s on 16 vCPUs (Intel Xeon).", "a search for a step's saddles with the learned potential PET-MAD, 2 runs (155 atoms): 2,652 to 2,871 s each on 16 vCPUs (AMD EPYC, Intel Xeon).", "rev-vdW-DF2 search for a saddle and its ends in our DFT code, with the learned potential PET-MAD choosing the steps, 3 runs (155 atoms): 918 to 2,845 s each on 16 vCPUs (AMD EPYC).", "rev-vdW-DF2 relaxation of a slab in our DFT code (126 atoms): 84 s on 16 vCPUs (AMD EPYC).", "rev-vdW-DF2 single point on a slab in our DFT code, with a search for lower electronic states, 3 runs (126 to 155 atoms): 59 to 563 s each on 16 vCPUs (AMD EPYC).", "r²SCAN+rVV10 single point on a slab in our DFT code, with a search for lower electronic states, 2 runs (126 to 155 atoms): 273 to 336 s each on 16 vCPUs (AMD EPYC).", "optB88-vdW single point on a slab in our DFT code, with a search for lower electronic states, 2 runs (126 to 155 atoms): 100 to 139 s each on 16 vCPUs (AMD EPYC).", "RPBE single point on a slab in our DFT code, with a search for lower electronic states, 2 runs (126 to 155 atoms): 68 to 81 s each on 16 vCPUs (AMD EPYC).", "searches for saddles and their ends with a learned potential, and not DFT (155 atoms): 28 s on one shared H100.", "rev-vdW-DF2 force constants of an adsorbate by finite differences in our DFT code, 5 runs (155 atoms): 1,044 to 1,801 s each on 16 vCPUs (AMD EPYC, Intel Xeon)."]}